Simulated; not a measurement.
{"material": "amorphous Sb₃₃Ge₃₂Te₃₅", "nominal_atomic_percent": {"Ge": 32.0, "Sb": 33.0, "Te": 35.0}, "how_its_cells_were_made": "A learned potential (a NEP) cooled 6 melts of about 100 atoms (starting temperature 1200 K) at 0.7 K/ps, under 0.3 GPa, and another, PET-MAD, annealed them. VASP, in r²SCAN+rVV10 without spin, then relaxed each glass's atoms and volume at 0 K. The melts were cooled under a load, which was chosen to bring six trial glasses near their measured densities. So fast a quench leaves more disorder than a real glass has, and the composition may really crystallise or unmix.", "cells": 6, "density": {"method": "The volume that VASP's r²SCAN+rVV10 gave after the learned potential's quench.", "known_error": "It was about 4% under the measured density in 32 chalcogenide glasses and films.", "g_per_cm3": 5.73}, "thermal_conductivity": {"method": "Calculated by the harmonic theory of Allen and Feldman, in r²SCAN+rVV10 without spin, by our plane-wave PAW DFT code. That relaxed each cell's atoms again at its volume, to 0.003 eV/Å, and found its force constants by perturbation theory, at 300 eV and Γ. They were interpolated to 4×4×4 wavevectors. The long-ranged forces of the Born charges are left out in every cell, and the levels there are smeared by 0.05 eV. A mode's diffusivity sums its couplings to the others by the heat flux, and we gave that sum's delta function a Gaussian's standard deviation of 0.3 to 0.33 meV, which is four spacings of the lower half of the modes. The modes have Bose–Einstein statistics, and the structure is frozen at every temperature. Anharmonicity, the long free paths of sound waves, any electrons' heat and a film's interfaces are left out.", "known_error": "It usually reads low, and it failed its check on changes. For about 35 chalcogenide glasses and films at room temperature, it gave a median of about 0.75 of the measured value, and 0.6 to 1.15 for eight in ten. Most bulk selenides read about 0.7, as did Ge₂Sb₂Te₅, the best-measured film, while one laboratory's films and two Te-rich glasses mostly read high. It followed the changes among bulk Ge–Ga–Se glasses, but among like tellurides it did worse than assuming none. Other temperatures are unchecked, and many such glasses soften or crystallise below 600 K.", "numerical_tests": "In tests on about ten chalcogenide cells, another k-point moved the value at 300 K by up to 4%, and the recommended 500 eV by about 1% at most. Leaving out the Born charges' forces lowered it by 2 to 6%. VASP's force constants, with our own sum, gave 7% more in one cell. Twice the atoms moved GeSe₂'s by −1 ± 3%.", "at_300_k_w_per_m_k": 0.159, "its_standard_error_over_the_cells": 0.002, "by_cell_at_300_k_w_per_m_k": {"1": 0.165, "2": 0.163, "3": 0.158, "4": 0.161, "5": 0.16, "6": 0.149}, "thermal_diffusivity_at_300_k_mm2_per_s": 0.124, "by_temperature_w_per_m_k": {"100 K": 0.149, "150 K": 0.155, "200 K": 0.158, "250 K": 0.159, "300 K": 0.159, "400 K": 0.16, "500 K": 0.16, "600 K": 0.16}, "notes_on_the_results": {"cautions": ["Cell 5: Its response to a field was very uneven, or off by over 10% by the program's estimate, so it was run again without the field."]}}, "minimum_thermal_conductivity": {"method": "Cahill and Pohl's formula, for comparison, with the speeds of sound from Voigt's averages of VASP's r²SCAN+rVV10 elastic constants. For those a learned potential proposed how the ions follow a strain.", "known_error": "It reads high. For about 35 chalcogenides, the value at 300 K was a median 1.3 times the measured one, and 1.1 to 2.1 for eight in ten. Such cells' Young's moduli average about 14% under the measured ones, so the speeds are probably a little low.", "longitudinal_and_transverse_speeds_km_per_s": [2.62, 1.45], "at_300_k_w_per_m_k": 0.3, "at_high_temperature_w_per_m_k": 0.31}, "thermodynamics": {"method": "Our harmonic sums over the same r²SCAN+rVV10 modes of our DFT code, at constant volume.", "known_error": "They weren't checked against measurements. They leave out anharmonicity, expansion, the glass transition and the configurational entropy.", "heat_capacity_j_per_g_k": {"100 K": 0.181, "150 K": 0.205, "200 K": 0.215, "250 K": 0.221, "300 K": 0.224, "400 K": 0.227, "500 K": 0.228, "600 K": 0.229}, "vibrational_entropy_at_300_k_j_per_k_and_mole_of_atoms": 45.9, "zero_point_energy_mev_per_atom": 20.8}, "vibrations": {"method": "Our sums over the same harmonic r²SCAN+rVV10 modes and Allen–Feldman diffusivities of our DFT code, with the cells pooled. A participation ratio is 1 where all atoms share a mode's energy equally.", "known_error": "They weren't checked against measurements. In four cells of various glasses, VASP's wavenumbers agreed within about 5 cm⁻¹ (root mean square). So small a cell describes the lowest band poorly, and overstates a localised mode's participation ratio.", "columns": ["per cent of the modes", "their mean diffusivity in mm²/s", "per cent of the conductivity at 300 K", "their mean participation ratio at Γ"], "by_wavenumber_per_cm": {"0 to 20": [2.2, 0.548, 10.0, 0.33], "20 to 40": [10.0, 0.301, 25.0, 0.46], "40 to 60": [15.2, 0.219, 27.6, 0.48], "60 to 80": [15.2, 0.157, 19.6, 0.48], "80 to 100": [8.6, 0.089, 6.3, 0.33], "100 to 120": [5.6, 0.059, 2.7, 0.22], "120 to 140": [7.3, 0.051, 3.0, 0.22], "140 to 160": [9.9, 0.039, 3.1, 0.21], "160 to 180": [7.8, 0.024, 1.5, 0.15], "180 to 200": [5.9, 0.013, 0.6, 0.09], "200 to 220": [5.5, 0.009, 0.4, 0.07], "220 to 240": [3.7, 0.009, 0.3, 0.06], "240 to 260": [2.1, 0.005, 0.1, 0.05], "260 to 280": [0.9, 0.002, 0.0, 0.04], "280 to 300": [0.1, 0.0, 0.0, 0.03]}}, "run_times": ["r²SCAN+rVV10 relaxation, perturbation theory and Allen–Feldman sums in our DFT code, 6 runs (97 to 103 atoms): 826 to 3,487 s each on 16 vCPUs (AMD EPYC).", "r²SCAN+rVV10 relaxation, perturbation theory with a field and Allen–Feldman sums in our DFT code (97 atoms): 1,815 s on 16 vCPUs (AMD EPYC)."]}